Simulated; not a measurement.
{"series": "Core levels after adsorption of Br on the close-packed faces of bare metals", "what_changes": "the metal", "about": "These values are gathered from the members' own records, and the series may have further members that aren't given here. A pair of members is compared in the methods that have both. The methods disagree on it if two put it in opposite orders, each by more than any stated margin, and it's otherwise too close to tell if one is within that margin. Signs are counted likewise. A percentage is null where the mean size is within the margin. Agreement between methods doesn't show that they're right.", "quantities": [{"quantity": "Br 3d5/2 binding energy from the Fermi level, in eV", "methods_and_checks": ["Plane-wave PAW DFT in VASP 6.6.1, as the difference of total energies with and without a core hole, corrected on a surface for the hole's periodic images. Each functional takes the same structure, which r²SCAN+rVV10 in our DFT code relaxed, mostly from a learned potential's proposal. Each element's binding energies are tied to one measured line, so the functionals' agreement on their size shows little, and it's their changes between members that test them. The runs have a frozen core, and on our test molecules r²SCAN's 2p shifts of Al, Si, P and S were on average 6 to 7% larger than all-electron PySCF's, by up to 0.6 eV, and some metals' were off by as large a share or more. A small shift whose initial- and final-state parts nearly cancel can be off by a larger one. A member with unlike atoms of an element gives the sort that its note names. Unless the quantity names an element, that atom can be of another element from one member to the next, as the one that binds comes first. Outside metals each face has its own zero, its vacuum level, so a change of binding energy between faces includes that of their potentials, and spectra wouldn't show it as it stands. Members can differ in their site and coverage, and their own records have the known errors."], "members": [{"member": "bare Cu(111)", "note": "3d5/2 of Br, bonded to 3 Cu of the surface", "r²SCAN": 68.74, "RPBE": 68.85, "PBEsol": 68.81}, {"member": "bare Mo(110)", "note": "3d5/2 of Br, bonded to 3 Mo of the surface", "r²SCAN": 69.68, "RPBE": 69.75, "PBEsol": 69.73}, {"member": "bare Ru(0001)", "note": "3d5/2 of Br, bonded to 3 Ru of the surface", "r²SCAN": 69.3, "RPBE": 69.4, "PBEsol": 69.4}, {"member": "bare Rh(111)", "note": "3d5/2 of Br, bonded to 3 Rh of the surface", "r²SCAN": 69.09, "RPBE": 69.2, "PBEsol": 69.2}, {"member": "bare Ir(111)", "note": "3d5/2 of Br, bonded to 3 Ir of the surface", "r²SCAN": 69.26, "RPBE": 69.38, "PBEsol": 69.38}], "agreement": {"margin": 0.1, "all methods": {"on_each_member's_sign": {"agree": 5, "disagree": 0}, "on_each_pair's_order": {"agree": 9, "disagree": 0, "too_close_to_tell": 1}}, "RPBE against r²SCAN": {"on_each_member's_sign": {"agree": 5, "disagree": 0}, "on_each_pair's_order": {"agree": 9, "disagree": 0, "too_close_to_tell": 1}, "mean_difference": 0.102, "mean_absolute_difference_as_percent_of_the_mean_size": 0.1, "mean_absolute_difference_in_changes_between_members_as_percent_of_their_mean_size": 5.3}, "PBEsol against r²SCAN": {"on_each_member's_sign": {"agree": 5, "disagree": 0}, "on_each_pair's_order": {"agree": 9, "disagree": 0, "too_close_to_tell": 1}, "mean_difference": 0.09, "mean_absolute_difference_as_percent_of_the_mean_size": 0.1, "mean_absolute_difference_in_changes_between_members_as_percent_of_their_mean_size": 8.6}}}, {"quantity": "shift from the substrate's own line, of a surface atom that the species has changed, in eV", "methods_and_checks": ["Plane-wave PAW DFT in VASP 6.6.1, as the difference of total energies with and without a core hole, corrected on a surface for the hole's periodic images. Each functional takes the same structure, which r²SCAN+rVV10 in our DFT code relaxed, mostly from a learned potential's proposal. Each element's binding energies are tied to one measured line, so the functionals' agreement on their size shows little, and it's their changes between members that test them. The runs have a frozen core, and on our test molecules r²SCAN's 2p shifts of Al, Si, P and S were on average 6 to 7% larger than all-electron PySCF's, by up to 0.6 eV, and some metals' were off by as large a share or more. A small shift whose initial- and final-state parts nearly cancel can be off by a larger one. A member with unlike atoms of an element gives the sort that its note names. Unless the quantity names an element, that atom can be of another element from one member to the next, as the one that binds comes first. Outside metals each face has its own zero, its vacuum level, so a change of binding energy between faces includes that of their potentials, and spectra wouldn't show it as it stands. Members can differ in their site and coverage, and their own records have the known errors."], "members": [{"member": "bare Cu(111)", "note": "2p3/2 of surface Cu bonded to 9 Cu, and to Br of the species", "r²SCAN": -0.2, "RPBE": -0.2, "PBEsol": -0.21}, {"member": "bare Mo(110)", "note": "3d5/2 of surface Mo bonded to 10 Mo, and to Br of the species", "r²SCAN": -0.18, "RPBE": -0.2, "PBEsol": -0.19}, {"member": "bare Ru(0001)", "note": "3d5/2 of surface Ru bonded to 9 Ru, and to Br of the species", "r²SCAN": -0.29, "RPBE": -0.27, "PBEsol": -0.25}, {"member": "bare Rh(111)", "note": "3d5/2 of surface Rh bonded to 9 Rh, and to Br of the species", "r²SCAN": -0.35, "RPBE": -0.35, "PBEsol": -0.34}, {"member": "bare Ir(111)", "note": "4f7/2 of surface Ir bonded to 9 Ir, and to Br of the species", "r²SCAN": -0.36, "RPBE": -0.35, "PBEsol": -0.34}], "agreement": {"margin": 0.1, "all methods": {"on_each_member's_sign": {"agree": 5, "disagree": 0}, "on_each_pair's_order": {"agree": 4, "disagree": 0, "too_close_to_tell": 6}}, "RPBE against r²SCAN": {"on_each_member's_sign": {"agree": 5, "disagree": 0}, "on_each_pair's_order": {"agree": 4, "disagree": 0, "too_close_to_tell": 6}, "mean_difference": 0.002, "mean_absolute_difference_as_percent_of_the_mean_size": 3.6, "mean_absolute_difference_in_changes_between_members_as_percent_of_their_mean_size": 17.6}, "PBEsol against r²SCAN": {"on_each_member's_sign": {"agree": 5, "disagree": 0}, "on_each_pair's_order": {"agree": 4, "disagree": 0, "too_close_to_tell": 6}, "mean_difference": 0.01, "mean_absolute_difference_as_percent_of_the_mean_size": 6.5, "mean_absolute_difference_in_changes_between_members_as_percent_of_their_mean_size": 25.5}}}]}